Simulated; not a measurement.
{"formula": "La2(SeO3)3", "space_group": "Pnma", "property": "point defect", "of": {"defect": "Zr on La's site"}, "method": {"name": "HSE06 supercell at one k-point, with the atoms held where r²SCAN left them after a search in PBEsol, and corrected for its size", "program": "VASP 6.6.1, with our DFT code for the band gap and the permittivities, and pydefect 0.10.1 for the correction"}, "notes": ["Charges from +1 to −3 were calculated, in a supercell of 112 atoms whose images lie 11.1 Å apart. There, at one mean-value k-point, away from Γ, VASP relaxed 21 defect structures with PBEsol, and then, with r²SCAN, the best at each charge that the defect held. A relaxation stops, often at its first step in the second functional, once it is predicted to gain under 4 meV more in the first or 8 meV in the second, and that gain is counted. One that runs out of steps may have up to 50 meV left. The size correction (after Kumagai and Oba) uses a static permittivity of 11.0 to 12.3 by axis.", "VASP then ran HSE06 on five of the defect's structures and on the perfect cell, with the atoms held. Those are the states that were stable in r²SCAN or might become so, with any other spin that lay lowest in PBEsol but that neither of the two could hold, and the hybrid hasn't tested any other charge. The valence-band top is the perfect cell's highest level, moved by r²SCAN's step from its k-point to the true top, and the gap of 5.1 eV is HSE06's by our DFT code.", "Where Zr has a partly filled d or f shell, its levels are less sure, since its structures and spins come from semilocal functionals, and a hybrid too can misplace such a shell. Much of the conduction-band bottom lies on La, whose 4f levels r²SCAN misplaces, so the defect's levels are less sure than usual.", "Each charge's spin was chosen at a k-point that splits degenerate levels, and in PBEsol unless another came close there, so a higher one may be the true one. Only the nearest neighbours are listed, so longer bonds may be left out.", "The remaining notes are on the crystal's structure and ground state.", "The gap in r²SCAN is typically 20 to 30% too narrow, by our tests."], "caution": "Some of these results are doubtful; see the notes after them.", "structure": {"cell": {"a": 8.476, "b": 14.327, "c": 7.1}, "sites": [["La", "8d", 0.1987, 0.0639, 0.1813], ["Se", "4c", 0.4572, 0.25, 0.408], ["Se", "8d", 0.0478, 0.1245, 0.68], ["O", "4c", 0.1565, 0.25, 0.0682], ["O", "8d", 0.0572, 0.6557, 0.7618], ["O", "8d", 0.0745, 0.0403, 0.8508], ["O", "8d", 0.1149, 0.575, 0.413], ["O", "8d", 0.2004, 0.0974, 0.534]], "relaxed_in": "r²SCAN", "starting_structure": "a measured one from the Crystallography Open Database"}, "values": {"host_band_gap_eV": 5.05, "stable_charges": [1, -1, -3], "transition_levels": [{"charges": "+1/-1", "above_valence_band_eV": 2.91, "below_conduction_band_eV": 2.14}, {"charges": "-1/-3", "above_valence_band_eV": 3.93, "below_conduction_band_eV": 1.12}]}, "ground_state": {"method": "r²SCAN", "program": "our DFT code", "energy_above_hull_meV_per_atom": 0, "magnetic_order": "none"}, "notes_on_the_results": {"notes": ["As the Fermi level rises through the gap, the defect's charge goes from +1 to −1, then −3. (+1/−1) lies 2.91 eV above the valence-band top and 2.14 eV below the conduction-band bottom. It takes more than one electron at once (negative U), and there the charge 0 lies 0.28 eV higher. (−1/−3) lies 3.93 eV above the valence-band top and 1.12 eV below the conduction-band bottom. It takes more than one electron at once (negative U), and there the charge −2 lies 0.24 eV higher.", "Counting from the valence-band top, the study from r²SCAN's energies, in the same gap, has (+1/−1) at 2.84 eV; (−1/−3) at 3.80 eV.", "At a charge of +1, it has 9 O at 2.07 to 2.80 Å, where La had 10 O at 2.48 to 2.81 Å (of which 1 O is now 3.65 Å away), and lies 0.3 Å off the site, and 2 O atoms have moved 0.7 to 0.8 Å off their sites. At a charge of −1, it has 7 O at 1.93 to 2.37 Å, where La had 10 O at 2.48 to 2.81 Å (of which 3 O are now 3.28 to 3.75 Å away), and lies 0.5 Å off the site, and 3 O atoms have moved 1.3 to 1.4 Å off their sites. At a charge of −3, it has 6 O at 1.91 to 2.43 Å, where La had 10 O at 2.48 to 2.81 Å (of which 4 O are now 3.10 to 4.12 Å away), and lies 0.9 Å off the site, and one O atom has moved 1.3 Å towards the defect's site.", "In the study in r²SCAN, the last electron at a charge of −3 is bound hardly more deeply, if at all, than one that traps itself in the perfect crystal, which gains 1.40 eV with its self-interaction avoided. So it may belong or pass to the host, and that charge may not be stable. HSE06 often makes so wide a gap too narrow, by a few tenths of an eV or, in the widest, by over 2 eV, so levels may lie further from one edge or both than is given, and one just inside the true gap may be missed.", "The remaining notes are on the crystal's structure and ground state.", "Learned potentials relaxed some other structures of this formula and put them higher, and DFT didn't calculate them, so one may still be lower."], "on_the_method": {"known_error": "Twenty donors' levels were 0.13 eV from measured ones on average, but the eight deeper than 0.1 eV were 0.3 off and the worst 1.2."}}, "run_times": {"this_property": ["Our DFT code, r²SCAN single point (56 atoms, 12 k-points): 23 s on 4 vCPUs (AMD EPYC).", "Our DFT code, HSE06 single point with band energies (56 atoms, 8 k-points, bands at 1 k-point): 6.2 min on 32 vCPUs (AMD EPYC).", "Our DFT code, r²SCAN single point with band energies (56 atoms, 24 k-points, bands at 4 k-points): 18 s on 16 vCPUs (AMD EPYC).", "Our DFT code, r²SCAN DFPT Γ-point phonons, permittivity and Born charges with their ground state (56 atoms, 12 k-points, further k-points of its own for the field's response): 3.9 min on 16 vCPUs (AMD EPYC).", "pydefect, finite-size charge corrections, 25 runs: 2 to 4 s each on 4 vCPUs, summing to 59 s.", "Its runs, timed or not, include those on the perfect crystal, and the semilocal search for the defect's structures."]}}